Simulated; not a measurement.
{"formula": "Bi2SnS4", "space_group": "R-3m", "property": "spin–orbit splittings at the band edges", "method": {"name": "r²SCAN with spin–orbit coupling", "program": "dft", "known_error": "In our tests on 11 semiconductors with no atom heavier than tellurium, r²SCAN's split-off energies were typically 5% under the measured ones (in Carrier and Wei, arXiv:cond-mat/0403409), while its gaps are usually too narrow, and its spin splittings have had only one test against measurement (Sakano et al., arXiv:1205.3005)."}, "notes": ["The bands, and so the gap, were made self-consistent with spin–orbit coupling, with no atom moved.", "The crystal has an inversion, which with time reversal keeps every level twofold, so no band's spins are split.", "Coordinates of k are in the reciprocal axes of the conventional cell.", "The remaining notes are on the crystal's structure and ground state.", "The ground state's two gaps alone don't show whether spin–orbit coupling has inverted the bands.", "Without spin–orbit coupling, the gap in r²SCAN+rVV10 of a compound of Pb, Bi or Po can be far wider than the real one, as it is in PbTe and Bi₂Te₃.", "With spin–orbit coupling a gap in r²SCAN+rVV10 is usually too narrow, unless the bands are inverted, so it needn't be nearer the real one than the gap without."], "caution": "Some of these results are doubtful; see the notes after them.", "values": {"r²SCAN_gap_without_the_coupling_eV": 0.8, "r²SCAN_gap_with_the_coupling_eV": 0.3, "valence_top_at": "near k = (0, 0.35, 1.35)", "conduction_bottom_at": "zone-boundary point k = (0, 0, 1.5)", "valence_spin_splitting_meV": 0, "valence_spin_splitting_coefficient_α_eV_Å": 0, "conduction_spin_splitting_meV": 0, "conduction_spin_splitting_coefficient_α_eV_Å": 0}, "measured": ["Measured on SnBi2S4 (hexagonal): band gap 0.54 eV."], "structure": {"cell": {"a": 4.036, "c": 38.141}, "sites": [["Bi", "6c", 0, 0, 0.4269], ["Sn", "3a", 0, 0, 0], ["S", "6c", 0, 0, 0.1305], ["S", "6c", 0, 0, 0.2891]], "relaxed_in": "r²SCAN+rVV10", "starting_structure": "a calculated one, made by putting other elements into a structure from the Materials Project or the Crystallography Open Database and relaxing it with the learned potential PET-OMat"}, "ground_state": {"method": "r²SCAN+rVV10", "program": "dft", "energy_above_hull_meV_per_atom": 48, "magnetic_order": "none"}, "notes_on_the_results": {"notes": ["In so narrow a gap the coupling may have inverted the bands, which this calculation doesn't check.", "Without the coupling, neither edge is a threefold level that lies clear of the other bands, so no split-off energy is given.", "The remaining notes are on the crystal's structure and ground state.", "Another structure of this formula, one built by analogy with a form of PbBi₂S₄, in space group Pnma, lies 27 meV per atom below the crystal."]}, "run_times": {"this_property": ["r²SCAN single point, 2 runs (7 atoms): 4 s (64 k-points) and 6 s (256 k-points) on 4 vCPUs (AMD EPYC).", "r²SCAN single point with band energies, 2 runs (7 atoms, 128 k-points): 7 s (bands at 15 k-points) and 10 s (bands at 89 k-points) on 4 vCPUs.", "r²SCAN+SOC single point with band energies (7 atoms, 100 k-points, with a search for the band edges over many further k-points): 11 s on 16 vCPUs (AMD EPYC).", "Together these used 4.7 vCPU-minutes."]}}